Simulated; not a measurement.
{"film": "amorphous InGaZnO₄ of low density (4.75 g/cm³)", "defect": "one H in an oxygen vacancy", "method": "Plane-wave PAW DFT in VASP 6.6.1, with the potentials In_d, Ga_d_GW, Zn, O and H, at 450 eV, in a periodic amorphous cell of about 72 metal atoms, made self-consistent at the one k-point (¼, ¼, ¼). Each run begins with a rough one in PBEsol, which in a charged cell gives a BRMIX warning, as it starts from neutral atoms. Every run is a single point at a structure that r²SCAN relaxed in our DFT code, in a cell that a learned potential had quenched. A defect's structure is a minimum from a search about one site. It needn't be the lowest there, nor its charge the stable one. The cell has one defect for about 100 O, and a uniform background cancels any charge. Its O are matched to the perfect film's by the least movement, which also names any vacant site, and a distance from the defect is from the nearest of that site and its H. r²SCAN and LAK are meta-GGAs, and HSE06 is a screened hybrid. A quadrupole coupling, as NMR sees it, is C_Q = eQV_zz/h, where V_zz is the largest principal value in size of the electric field gradient at the nucleus, with the atoms at rest and no spin. η is that tensor's asymmetry, from 0 to 1, and near 1 the sign of C_Q means little. Q is 2.85783 for ²H, −25.58 for ¹⁷O, 772 for ¹¹⁵In, 107 for ⁷¹Ga and 122 for ⁶⁷Zn, in mb (Pyykkö, Mol. Phys. 116, 1328, 2018), the last good to 8%. The cores are frozen, so their polarisation is left out. The atoms described are any H, any hydroxyl's O, the nearest metal to any H on metal and, where electrons are trapped, the nearby metal or pair of metals whose spheres gain most s electrons in r²SCAN. Beside an H, those must also match the metals that hold the electrons in our DFT code. If that leaves no O or no metal, the most changed one is added, which is that within 4 Å whose 1s level the defect moves most, up or down. In, Ga and Zn count as bonded to O within 2.65, 2.35 and 2.5 Å, and to H within 2.45, 2.2 and 2.25, and H to O within 1.3.", "film's_making": "The film is modelled by 8 cubic, periodic and stoichiometric cells of 168 atoms, with no surface and no hydrogen of their own. A learned potential cooled each from a melt, at 10 K/ps from 1,900 to 700 K, in a swollen box that it then released, which left it less dense, with wider voids. r²SCAN relaxed the cells to zero pressure, though a cube keeps a shear stress of about 1 GPa, and aged them: it put a vacancy (neutral, and +2) or a proton at each O, or a hydride beside each metal atom, relaxed, undid that and relaxed again, and kept any form that was over 0.04 eV lower with no O–O or metal–metal bond. A wider search can still find lower ones. A sputtered or ALD film isn't made so, and its structure may differ.", "known_errors": "Against PySCF's r²SCAN with all electrons in 11 small molecules, the gradients at In, Ga and Zn were on average 10 to 12% too small with the usual potentials, and 2 to 4% with semicore ones, which free the next s and p shells. With either they were about 4% too small at O, and 3% too large at H. In four cells of amorphous InGaZnO₄, semicore potentials raised In's by 10%, Ga's by 9% and Zn's by 4%. No value here is corrected for that. In five defects' cells with the usual potentials, a cutoff of 600 eV or four k-points moved an element's in r²SCAN by under 1% on average. No larger cell was tried, and no second code has repeated a film.", "lab_check": "Against seven measured couplings of Zn, Ga and O in crystalline oxides and hydroxides, r²SCAN's median miss was 20%, which misses our bar of 15%, LAK's 20% and HSE06's 18%. r²SCAN's were 20 to 26% too small at three Ga, 43% at the one Zn, and up to 17% too large at three O. With semicore potentials, which we tried afterwards, its median miss was 18%. We found none at In or H, or in a film.", "series": "Quadrupole couplings: single H atoms in oxygen vacancies in amorphous InGaZnO₄ of low density (4.75 g/cm³)", "cell": {"name": "cell 4, site 149", "atoms_with_no_defect": "In24 Ga24 Zn24 O96", "side_Å": 13.71, "film's_density_g/cm³": 4.75}, "charge": "−1", "hydrogen_is": "H on metal", "metals_about_the_vacant_site_in_the_perfect_film": "InGaZn", "atoms_within_4_Å_of_the_defect_or_described_below,_by_their_numbers_in_this_cell,_xyz_in_Å": "the vacant site: 1.07 0.04 0.20; H 167: 0.00 0.00 0.00; Ga 35: 0.22 -0.47 -1.49; Zn 61: 0.77 0.77 1.62; In 17: 3.36 0.23 1.11; O 111: 1.83 -0.97 -2.19; O 133: -0.96 -0.03 2.62; O 152: 1.12 -2.67 1.00; O 142: -0.55 0.59 -2.73; O 107: -0.86 -2.05 -1.78; O 143: 0.22 2.59 1.89; Ga 41: 3.56 -0.86 -1.60; In 11: -2.66 -1.79 -0.69; O 85: -3.27 -0.42 0.76; O 126: 4.22 0.73 -0.90; O 104: 3.85 -1.92 -0.08; Zn 57: -0.10 -3.47 -0.27; O 73: -0.95 3.31 -1.04; Ga 31: -2.71 0.47 2.33; O 166: 2.87 -1.15 3.16; O 114: 1.35 0.98 3.77; Zn 70: -0.89 2.46 -2.75; In 14: -1.42 3.39 0.98; In 20: 1.20 -2.61 3.02; Zn 56: 2.63 -3.54 0.11; O 127: -1.93 -3.44 0.30", "about_this_form": ["Its H is bonded as at charge +1, and metals nearby trap the two further electrons. Except in Ga-rich films with no In, such forms nearly always lie over their site's form at +1 in HSE06, even with the Fermi level at the conduction edge."], "nuclei": [{"nucleus": "²H of atom 167", "is": "an H on metal", "neighbours_(and_how_many_O_each_metal_has)": "Ga at 1.58 Å (3 O), Zn at 1.96 Å (3 O); nearest O at 2.79 and 2.85 Å", "C_Q_MHz": {"r²SCAN": 0.084, "LAK": 0.087, "HSE06": 0.086}, "η": {"r²SCAN": 0.08, "LAK": 0.08, "HSE06": 0.08}}, {"nucleus": "¹⁷O of atom 152", "is": "the most changed O within 4 Å", "neighbours_(and_how_many_O_each_metal_has)": "Zn at 1.94 Å (4 O), Zn at 1.95 Å (4 O), In at 2.03 Å (5 O)", "from_the_defect_Å": 2.83, "in_the_perfect_film": "Zn at 2.05 Å (4 O), Zn at 2.05 Å (4 O), In at 2.10 Å (5 O), In at 2.21 Å (5 O)", "moved_from_there_Å": 0.44, "in_the_perfect_film_in_r²SCAN": {"C_Q_MHz": 2.39, "η": 0.78}, "C_Q_MHz": {"r²SCAN": 3.99, "LAK": 3.71, "HSE06": 4.14}, "η": {"r²SCAN": 0.95, "LAK": 0.91, "HSE06": 0.99}}, {"nucleus": "⁷¹Ga of atom 35", "is": "the nearest metal to an H on metal", "neighbours": "O at 1.81, 1.83 and 1.94 Å; H at 1.58 Å; nearest metal Zn at 3.06 Å", "from_the_defect_Å": 1.58, "in_the_perfect_film": "O at 1.79, 1.82, 1.85 and 1.95 Å; nearest metal Zn at 3.12 Å", "moved_from_there_Å": 0.32, "in_the_perfect_film_in_r²SCAN": {"C_Q_MHz": -20.6, "η": 0.73}, "C_Q_MHz": {"r²SCAN": 22.5, "LAK": 22.5, "HSE06": 23.5}, "η": {"r²SCAN": 0.56, "LAK": 0.55, "HSE06": 0.54}}, {"nucleus": "¹¹⁵In of atom 17", "is": "a metal with a share of the trapped electrons", "neighbours": "O at 2.15, 2.25, 2.50 and 2.52 Å; nearest metal Zn at 2.70 Å", "from_the_defect_Å": 2.47, "in_the_perfect_film": "O at 2.10, 2.12, 2.14, 2.17 and 2.21 Å; nearest metal Ga at 3.04 Å", "moved_from_there_Å": 1.23, "s_electrons_gained_in_r²SCAN": 0.21, "in_the_perfect_film_in_r²SCAN": {"C_Q_MHz": -175, "η": 0.48}, "C_Q_MHz": {"r²SCAN": 284, "LAK": 283, "HSE06": 301}, "η": {"r²SCAN": 0.83, "LAK": 0.87, "HSE06": 0.85}}], "other_atoms_within_4_Å": {"columns": "the atom (and its neighbours), its distance from the defect in Å, C_Q in MHz in the perfect film in r²SCAN, the same here in r²SCAN, LAK and HSE06, and η here in r²SCAN", "rows": ["Zn 61 (3 O and 1 H, was 4 O) 1.63 35.1 -19.7 -20.3 -20.8 0.55", "O 111 (Ga2Zn) 2.71 5.39 5.57 5.13 5.74 0.63", "O 133 (Ga2Zn) 2.79 4.11 4.88 4.52 5.07 0.59", "O 142 (GaZn2) 2.85 -4.74 4.21 3.89 4.39 0.83", "O 107 (In2GaZn) 2.85 3.15 3.15 3.03 3.27 0.46", "O 143 (In2Zn) 3.18 5.38 5.63 5.18 5.89 0.42", "Ga 41 (4 O) 3.20 19.4 14.4 14.5 15.0 0.57", "In 11 (4 O, was 5 O) 3.28 -227 -247 -242 -263 0.23", "O 85 (In2Ga) 3.39 5.95 5.64 5.10 5.95 0.60", "O 126 (In2Ga, was InGaZn) 3.41 4.88 5.10 4.64 5.35 0.76", "O 104 (In2GaZn) 3.41 2.88 -3.16 -2.92 -3.35 0.61", "Zn 57 (4 O) 3.48 -31.1 32.5 32.8 33.3 0.71", "O 73 (In2Zn) 3.59 5.61 5.66 5.08 5.96 0.78", "Ga 31 (4 O) 3.60 -15.6 -12.7 -12.7 -13.4 0.80", "O 166 (In3Ga) 3.66 2.36 2.49 2.29 2.69 0.91", "O 114 (In2GaZn) 3.70 -2.27 -2.56 -2.38 -2.72 0.96", "Zn 70 (4 O) 3.79 -5.7 -10.5 -10.6 -10.7 0.29", "In 14 (5 O) 3.80 235 252 247 265 0.43", "In 20 (5 O) 3.87 -180 -203 -201 -217 0.84", "Zn 56 (4 O) 3.91 -26.1 21.0 21.4 21.4 0.35", "O 127 (In2Zn) 3.95 5.07 4.58 4.11 4.87 0.41"]}, "run_times": ["r²SCAN ground state, with core levels and field gradients, in VASP, 2 runs (168 atoms): 566 to 738 s each on 16 vCPUs (Intel Xeon).", "LAK ground state, with core levels and field gradients, in VASP (168 atoms): 735 s on 16 vCPUs (Intel Xeon).", "HSE06 ground state, with core levels and field gradients, in VASP (168 atoms): 4,708 s on 16 vCPUs (AMD EPYC)."]}